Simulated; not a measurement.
{"formula": "NiTeI2", "space_group": "P2_1/m", "property": "band gap", "method": {"name": "HSE06, without phonons or spin–orbit coupling, but for the values that name the coupling", "program": "dft", "known_error": "In our tests on 44 magnetic insulators of 3d metals, HSE06 missed the measured gap, mostly an edge of absorption, by 0.7 eV on average, and was usually too wide."}, "notes": ["Whether the gap is direct is judged in the zone of the magnetic cell, which is twice as large as the crystal's primitive cell and folds its bands.", "HSE06 can hold up moments and open a false gap in a compound that is really a metal, as many with one d electron or a mixed valence are.", "That is with the moments along c, and is only an estimate, since a magnet's band edges may be other states in the two methods.", "The remaining notes are on the crystal's structure and ground state.", "r²SCAN+U+rVV10 can choose the wrong magnetic order, or give one to a crystal that really has none."], "caution": "The crystal's structure or ground state is in some doubt; see the notes after the results.", "structure": {"cell": {"a": 6.918, "b": 4.078, "c": 9.554, "beta": 102.26}, "sites": [["Ni", "2e", 0.2365, 0.25, 0.0022], ["Te", "2e", 0.6223, 0.25, 0.1318], ["I", "2e", 0.7324, 0.25, 0.4226], ["I", "2e", 0.8727, 0.25, 0.8286]], "relaxed_in": "r²SCAN+U+rVV10 (U = 2.4 eV on Ni)", "starting_structure": "a guess, made by putting other elements into another crystal's structure, and relaxing or resizing it with learned potentials"}, "values": {"band_gap_eV": 0.71, "gap_type": "indirect", "least_direct_gap_eV": 0.84, "band_gap_with_spin_orbit_eV": 0.72, "sizes_of_the_largest_moments_within_atomic_spheres_μB": {"Ni": 1.4, "I": 0.11}}, "ground_state": {"method": "r²SCAN+U+rVV10", "program": "dft", "energy_above_hull_meV_per_atom": 138, "band_gap_eV": 0.24, "band_gap_with_spin_orbit_eV": 0.25, "magnetic_order": "antiferromagnetic"}, "notes_on_the_results": {"notes": ["The gap with spin–orbit coupling is HSE06's, plus the 0.01 eV that the coupling adds to the gap in r²SCAN+U+rVV10 on this structure.", "The coupling changes the ground state's gap by at most a third, and on average narrows its direct gaps by under a third of the least one, so the bands are taken not to be inverted by it.", "The remaining notes are on the crystal's structure and ground state.", "The crystal's relaxation began in space group P-1 with 8 atoms in the primitive cell, and ended within 0.03 Å of the higher symmetry of space group P2_1/m.", "One compound that might be among its lowest competing phases, Ni₂₃Te₄₂ (from the Materials Project, space group P-1, with 65 atoms in its primitive cell), went uncalculated, so the energy above the hull may be too low.", "The ground state's band edges weren't searched for again with spin–orbit coupling, so its gap with that may be too wide."]}, "run_times": {"this_property": ["HSE06 single point with band energies, 3 runs (16 atoms, 20 k-points, spin-polarised): from 1.8 min (bands at 20 k-points) to 3.0 min (bands at 11 k-points) on 32 vCPUs (Intel Xeon), summing to 7.2 min.", "PBEsol+U single point, 6 runs (16 atoms, 6 k-points, spin-polarised): 23 to 55 s each on 4 vCPUs (Intel Xeon), summing to 3.8 min.", "PBEsol+U search for the lowest filling of the orbitals (16 atoms, 6 k-points, spin-polarised, light settings): 68 s on 4 vCPUs (Intel Xeon).", "Together these used 4.2 vCPU-hours."]}}